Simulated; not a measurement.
{"formula": "MoRu7", "space_group": "P-6m2", "property": "relaxed structure and formation energy", "method": {"name": "r²SCAN", "program": "dft", "known_error": "On alloys and other crystals with few anions or none in our tests, it missed measured formation enthalpies by 0.05 eV per atom and volumes by 1.5% on average. Its competing phases and elements may have used one too. Put on one zero, their energies agreed within 0.13 meV per atom in nine of ten, but about one magnetic run in fifty ended in another state."}, "notes": ["A learned potential took the relaxation's first steps, and DFT finished it. No distortion of lower symmetry was looked for, except any that an order of spins or orbitals brings, so the crystal may be unstable against one.", "The hull is built from a list of measured and predicted phases of these elements, in the same method. Most of those were relaxed by a learned potential and then loosely by DFT, which in a few left the potential's cell as it was.", "In our tests the cohesive energies of 22 transition metals missed by 0.4 eV per atom on average, and a compound carries its elements' errors in proportion.", "The states at the Fermi level are averaged over about 0.1 eV.", "A label such as Ru1 counts that element's sites, in the structure's order.", "The formation energy is relative to bcc Mo and hcp Ru."], "values": {"formation_energy_eV_per_atom": -0.037, "energy_above_hull_meV_per_atom": 0, "cohesive_energy_eV_per_atom": 6.25, "band_gap_eV": 0.0, "states_at_fermi_level_per_eV_per_atom": 0.75, "unenhanced_sommerfeld_coefficient_mJ_per_K2_per_mol_of_atoms": 1.76, "density_g_per_cm3": 12.15, "volume_Å3_per_atom": 13.73, "magnetic_order": "none", "dimensions_of_bonding": 3, "is_polar": false, "nearest_neighbours_Å": {"Ru–Ru": 2.64, "Mo–Ru": 2.67}, "neighbours": {"Mo": "12 Ru (6 at 2.67 and 6 at 2.72 Å) [anticuboctahedron]", "Ru1": "12 Ru (6 at 2.64 and 6 at 2.72 Å) [anticuboctahedron]", "Ru2": "10 Ru at 2.64 to 2.77 Å and 2 Mo at 2.72 Å [anticuboctahedron]", "Ru3": "10 Ru at 2.66 to 2.76 Å and 2 Mo at 2.67 Å [anticuboctahedron]"}, "lowest_mixture_of_other_formulas": [{"formula": "MoRu15", "space_group": "Cmm2", "share_of_atoms": 0.667, "formation_energy_eV_per_atom": -0.013, "structure_is_from": "our own calculations"}, {"formula": "MoRu3", "space_group": "P6_3/mmc", "share_of_atoms": 0.333, "formation_energy_eV_per_atom": -0.05, "structure_is_from": "the Materials Project"}], "energy_above_that_mixture_meV_per_atom": -11}, "structure": {"cell": {"a": 5.436, "c": 4.293}, "sites": [["Mo", "1a", 0, 0, 0], ["Ru", "1d", "1/3", "2/3", 0.5], ["Ru", "3j", 0.497, 0.503, 0], ["Ru", "3k", 0.8311, 0.1689, 0.5]], "relaxed_in": "r²SCAN", "before_relaxation": {"source": "an ordered model of a disordered alloy, made by putting other elements into a structure from the Materials Project or the Crystallography Open Database and relaxing it with the learned potential PET-OMat", "space_group": "P-6m2", "cell": {"a": 5.467, "c": 4.315}, "sites": [["Mo", "1a", 0, 0, 0], ["Ru", "1d", "1/3", "2/3", 0.5], ["Ru", "3j", 0.4975, 0.5025, 0], ["Ru", "3k", 0.832, 0.168, 0.5]]}}, "notes_on_the_results": {"notes": ["Another structure of this formula, one from our own calculations in space group P-3m1, lies 2 meV per atom above the crystal, which counts as a tie, and has nearly the same volume.", "No lower state came from starting with parallel or opposed spins."]}, "run_times": {"relaxation_and_ground_state": ["The learned potential PET-MAD, first guess at the structure, which DFT may not use (8 atoms): 11 s on 4 vCPUs (Intel Xeon).", "r²SCAN single point, 11 runs (8 atoms): from 9 s (392 k-points, light settings) to 24 s (392 k-points, spin-polarised, light settings) on 4 vCPUs (AMD EPYC), summing to 2.9 min.", "r²SCAN relaxation (8 atoms, 441 k-points, 7 steps): 17 s on 4 vCPUs (AMD EPYC).", "r²SCAN relaxation (8 atoms, 972 k-points, 5 steps): 8 s on 16 vCPUs (AMD EPYC).", "r²SCAN single point with band energies (8 atoms, 441 k-points, bands at 166 k-points): 25 s on 4 vCPUs (AMD EPYC).", "Together these used 17 vCPU-minutes."]}}